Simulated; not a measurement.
{"formula": "Sr3Tc2O7", "space_group": "I4/mmm", "property": "band gap", "method": {"name": "HSE06, without phonons or spin–orbit coupling", "program": "dft", "known_error": "In our one test on a magnet of a 4d or 5d metal HSE06's gap was about 2 eV wider than the measured one, and in 44 magnetic insulators of 3d metals it missed by 0.7 eV on average."}, "notes": ["Whether the gap is direct is judged in the zone of the magnetic cell, which is twice as large as the crystal's primitive cell and folds its bands.", "Excitations within a partly filled d shell can absorb light far below this gap.", "The remaining notes are on the crystal's structure and ground state.", "r²SCAN can choose the wrong magnetic order, or give one to a crystal that really has none."], "structure": {"cell": {"a": 3.945, "c": 20.561}, "sites": [["Sr", "2a", 0, 0, 0], ["Sr", "4e", 0, 0, 0.1852], ["Tc", "4e", 0, 0, 0.4018], ["O", "2b", 0, 0, 0.5], ["O", "4e", 0, 0, 0.3037], ["O", "8g", 0, 0.5, 0.0973]], "relaxed_in": "r²SCAN", "starting_structure": "a calculated one from the Alexandria database"}, "values": {"band_gap_eV": 2.97, "gap_type": "indirect", "least_direct_gap_eV": 3.16}, "ground_state": {"method": "r²SCAN", "program": "dft", "energy_above_hull_meV_per_atom": 0, "band_gap_eV": 1.61, "magnetic_order": "antiferromagnetic"}, "run_times": {"this_property": ["HSE06 single point with band energies (24 atoms, 36 k-points, bands at 5 k-points, spin-polarised): 57 s on 16 vCPUs (Intel Xeon)."]}}